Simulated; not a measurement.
{"title": "Selective deposition: the packing of a layer of butanal on amorphous Al₂O₃ with 7.2 OH per nm²", "series": [{"series": "Selective deposition: a layer of butanal on each surface", "what_changes": "the surface"}, {"series": "Selective deposition: a layer of each inhibitor on amorphous Al₂O₃ with 7.2 OH per nm²", "what_changes": "the inhibitor"}], "layer": "a layer of C₄H₈O from butanal, held by O–Al and C–O bonds", "equation": "butanal → C₄H₈O*", "notation": "A star marks what is bound to the surface.", "method": {"slab": "The slab was cut from a glass that the learned potential PET-MAD-S 1.6 quenched from the melt, and that r²SCAN+rVV10 relaxed to zero stress. Its lower part is held, and carries three split water molecules. That potential placed the water, and annealed the slab, and r²SCAN+rVV10 then chose among several forms. For this record DFT relaxed all but the 52 held atoms of the slab's 111 (Al₃₆H₁₄O₆₁), in a periodic cell of 10.36 by 10.70 Å at 90° (1.11 nm²) that is 30 Å high.", "dft": "Plane-wave PAW DFT, with a cutoff of 540 eV (around which the plane waves fade out), the Γ point alone, Gaussian smearing of 0.01 eV and a dipole correction. Each gas is one molecule in a box, at the same cutoff. Structures were converged on r²SCAN+rVV10's own forces, nearly always to 0.04 eV/Å, and to 0.1 unless a doubt says otherwise, by our optimiser, in which a learned potential only chooses the next point. Each energy is then a single point with a search for lower electronic states, magnetic ones included. The values in HSE06-D3(BJ), optB88-vdW, rev-vdW-DF2 and ωB97M-V are such single points on r²SCAN+rVV10's structures, and not those methods' own minima or saddles.", "form": "Its form is the product of a first reaction on the clean face: addition of its C=O across an anion and a cation of the face's. Our rule on r²SCAN+rVV10's rates picked it as the likeliest to last, of the forms that were calculated.", "search": "Molecules were added one at a time, from 465 starts in all, which the potential PET-MAD (PET-MAD-S 1.6, learned from r²SCAN without spin), with D3(BJ) added, relaxed and ranked. In that search each took the lowest site that was left, and the earlier ones kept theirs, though DFT may have preferred other sites at each coverage. The best were also annealed from 450 K with a second learned potential. At each listed coverage DFT took a few steps from the best few of each search, and relaxed the lowest. A lower packing may exist."}, "known_errors": ["This method's transition states missed our check against measurements: r²SCAN+rVV10 put 18 of 19, mostly of small molecules on silicon and metals, lower against the gas than experiments do, and was off by 0.38 eV on average (76% of their mean size, or 3.7 decades in a rate at 250 °C), and rev-vdW-DF2 by 0.30 eV (59%). A second check judged r²SCAN+rVV10's mean errors by pass marks that we fixed beforehand. Its measurements are mostly of small molecules, and its desorptions mostly of weakly bound ones, near 200 K. The 55 free-energy barriers to desorption from metals were 22% off, mostly too high, which passes, but is no better than guessing one value for all (rev-vdW-DF2 was 30% off, mostly too low, and misses). Without Au and Ag r²SCAN+rVV10's error is 32%, which would miss. The 31 on bare oxides and graphite were 18% off, which passes (rev-vdW-DF2 was 29% off, and misses). The 20 prefactors of desorption were 1.5 decades off, mostly too high, which only just passes, but is no better than guessing one value for all. The 16 free-energy barriers to a first reaction on metals were 26% off, mostly too low, which misses (rev-vdW-DF2 was 26% off, mostly too low, and misses). The 14 free-energy barriers to a layer's decomposition on metals were 51% off, mostly too high, which misses, and is no better than guessing one value for all (rev-vdW-DF2 was 50% off, and misses). The worst was four times too high, in a perfect layer that left its fragments no free site, and 3 more layers gave no value. The 10 chances that a precursor reacts at a collision were 4.2 decades off, too high in 8, which misses, and is no better than guessing one value for all (rev-vdW-DF2 was 4.0 decades off, too high in 8, and misses). About half of those references are our estimates from the dose that saturates a face, whereas the calculation is for its best site. The 12 chances that H₂ or CH₄ reacts at a collision with a metal were 1.6 decades off, too high in 12, which passes (rev-vdW-DF2 was 1.0 decades off, too high in 10, and passes). The 43 full layers' densities were 27% off, which misses. On metals the outcome was right for 42 of 43 molecules that react on heating, and 18 of 27 that leave whole, which misses. Another 5 of its slowest cases hadn't ended. No rate was checked for a precursor of Mo, Ru or Hf, on a native oxide, or for any precursor on a layer.", "Of 30 random early layers that were searched again, twice as hard and from another seed, 28 (nine on conductors) were compared in r²SCAN+rVV10, as the other two had since been given another form. The full layer's count changed in 10 (36%), by one molecule in seven and by two in three, so its density is rough. At the same coverage the mean energy of adding moved by 0.05 eV on average (4% of its mean size), either way. The first molecule's moved by over 0.1 eV in five, and by 0.69 eV (32%) at most.", "This is one patch of 1.1 nm² of one glass, whose sites differ from each other and from other patches'.", "Every molecule takes one form, that of the first on the clean face, and counts only if it lies about as close to the face as that. Later reactions, such as further bonds to the face or cross-links, are left out, as are the barriers to adding each molecule. The cell holds a whole number of molecules, so the density comes in steps of 0.90 per nm². A real layer has disorder and gaps that so small a cell can't show.", "Energies are electronic ones, extrapolated to no smearing, with no zero-point, thermal or entropy terms and no spin–orbit coupling. They hold for this slab and coverage, and the slab's size wasn't varied for this case.", "These are calculated steps on ideal slabs, and no forecast of whether or where a film grows, even where the methods agree. A rule that we built on such steps called 22 of 50 published cases of selective deposition rightly (44%), where always saying “no selectivity” gets 25.", "The Al₂O₃ slab isn't in its lowest form. The values here count from the slab as it was prepared, unless they say otherwise."], "coverages": {"about": "An energy of adding is the equation's, for each molecule that was added since the row before, and is negative where that is favourable. Heights are those of each molecule's top atom above the clean face's four highest heavy atoms. The hidden share and the widest opening (a circle's diameter) are of the molecules' van der Waals spheres, seen from straight above. The spacing is the mean distance to the nearest molecule's foot. Charges are Bader's, for each molecule's largest fragment. All but the energies are r²SCAN+rVV10's.", "in_order": [{"molecules": 0, "per_nm2": 0.0, "protons_on_the_face": {"O–H": 8}, "dipole_e_Å": -0.24, "levels_from_the_vacuum_eV": {"highest_filled": -6.73, "lowest_empty": -2.13}}, {"molecules": 1, "per_nm2": 0.9, "energy_of_adding_eV": {"rev-vdW-DF2": -0.64, "optB88-vdW": -0.74}, "bonds_to_the_face": {"C–Al": {"for_each_molecule": 1.0, "mean_Å": 2.45}, "C–O": {"for_each_molecule": 1.0, "mean_Å": 1.48}, "O–Al": {"for_each_molecule": 1.0, "mean_Å": 1.79}}, "heights_Å": [3.4], "spacing_Å": 10.4, "hidden_share": 0.27, "widest_opening_Å": 7.6, "charge_e": -0.27, "protons_on_the_face": {"O–H": 8}, "dipole_e_Å": -0.1, "levels_from_the_vacuum_eV": {"highest_filled": -6.06, "lowest_empty": -1.91}}, {"molecules": 2, "per_nm2": 1.8, "bonds_to_the_face": {"C–O": {"for_each_molecule": 1.0, "mean_Å": 1.51}, "O–Al": {"for_each_molecule": 1.0, "mean_Å": 1.75}, "C–Al": {"for_each_molecule": 0.5, "mean_Å": 2.47}}, "heights_Å": [2.0, 3.5], "spacing_Å": 3.5, "hidden_share": 0.53, "widest_opening_Å": 4.2, "charge_e": -0.31, "protons_on_the_face": {"O–H": 8}, "dipole_e_Å": -0.13, "levels_from_the_vacuum_eV": {"highest_filled": -6.16, "lowest_empty": -1.92}}, {"molecules": 3, "per_nm2": 2.7, "bonds_to_the_face": {"C–O": {"for_each_molecule": 1.0, "mean_Å": 1.54}, "O–Al": {"for_each_molecule": 1.0, "mean_Å": 1.76}}, "heights_Å": [3.4, 3.4, 4.6], "spacing_Å": 3.1, "hidden_share": 0.7, "widest_opening_Å": 4.7, "charge_e": -0.28, "protons_on_the_face": {"O–H": 8}, "dipole_e_Å": 0.03, "levels_from_the_vacuum_eV": {"highest_filled": -6.22, "lowest_empty": -1.66}}, {"molecules": 4, "per_nm2": 3.6, "bonds_to_the_face": {"C–O": {"for_each_molecule": 1.0, "mean_Å": 1.51}, "O–Al": {"for_each_molecule": 0.8, "mean_Å": 1.85}, "C–Al": {"for_each_molecule": 0.5, "mean_Å": 2.47}}, "hydrogen_bonds": {"the face's O–H to its O": {"for_each_molecule": 0.8, "mean_Å": 1.81}}, "formulas_after_protons_moved": {"C₄H₈O": 3, "C₄H₉O": 1}, "heights_Å": [3.0, 3.7, 4.3, 5.1], "spacing_Å": 4.0, "hidden_share": 0.8, "widest_opening_Å": 3.3, "charge_e": -0.07, "protons_on_the_face": {"O–H": 7}, "dipole_e_Å": 0.18, "levels_from_the_vacuum_eV": {"highest_filled": -5.36, "lowest_empty": -1.39}}, {"molecules": 5, "per_nm2": 4.5, "is": "the full layer", "bonds_to_the_face": {"C–O": {"for_each_molecule": 1.0, "mean_Å": 1.47}, "O–Al": {"for_each_molecule": 0.8, "mean_Å": 1.79}, "C–Al": {"for_each_molecule": 0.2, "mean_Å": 2.39}}, "hydrogen_bonds": {"its O–H to the face's O": {"for_each_molecule": 0.2, "mean_Å": 1.55}, "the face's O–H to its O": {"for_each_molecule": 0.6, "mean_Å": 1.75}}, "formulas_after_protons_moved": {"C₄H₈O": 4, "C₄H₉O": 1}, "heights_Å": [3.4, 3.7, 5.0, 5.9, 5.9], "spacing_Å": 3.6, "hidden_share": 0.92, "widest_opening_Å": 1.2, "charge_e": -0.11, "protons_on_the_face": {"O–H": 7}, "dipole_e_Å": 0.08, "levels_from_the_vacuum_eV": {"highest_filled": -5.39, "lowest_empty": -1.56}}, {"molecules": 6, "per_nm2": 5.4, "is": "one more than the full layer", "bonds_to_the_face": {"C–O": {"for_each_molecule": 1.0, "mean_Å": 1.47}, "O–Al": {"for_each_molecule": 0.8, "mean_Å": 1.82}, "C–Al": {"for_each_molecule": 0.3, "mean_Å": 2.44}}, "hydrogen_bonds": {"its O–H to the face's O": {"for_each_molecule": 0.2, "mean_Å": 1.87}, "the face's O–H to its O": {"for_each_molecule": 0.7, "mean_Å": 1.58}}, "formulas_after_protons_moved": {"C₄H₈O": 5, "C₄H₉O": 1}, "heights_Å": [3.4, 3.4, 5.2, 5.5, 5.9, 6.1], "spacing_Å": 3.4, "hidden_share": 0.98, "widest_opening_Å": 0.9, "charge_e": -0.13, "protons_on_the_face": {"O–H": 7}, "dipole_e_Å": 0.41, "levels_from_the_vacuum_eV": {"highest_filled": -5.28, "lowest_empty": -1.11}}]}, "full_layer": {"criterion": "By our own criterion the layer is full once further molecules would each gain over 0.5 eV less than the first, on average. That is the least limit that we use.", "molecules": 5, "per_nm2": 4.5, "count_by_each_method_among_the_listed_coverages": {"r²SCAN+rVV10": 5, "rev-vdW-DF2": 5, "optB88-vdW": 5, "HSE06-D3(BJ)": 5, "ωB97M-V": 5}}, "values": [{"quantity": "the energy of adding the first molecule"}, {"quantity": "the mean energy of adding a molecule, up to the full layer", "eV": {"r²SCAN+rVV10": -0.83, "rev-vdW-DF2": -0.7, "optB88-vdW": -0.84, "HSE06-D3(BJ)": -0.82, "ωB97M-V": -0.84}, "agreement": "The slab's 5 methods with dispersion agree on the sign, and span 0.14 eV, or 17% of r²SCAN+rVV10's value."}], "structure": {"about": "The full layer as r²SCAN+rVV10 relaxed it, in Å, without the hydrogens on carbon. The vacuum lies along +z.", "cell_in_the_plane": [[10.36, 0.0], [-0.07, 10.7]], "molecules": ["C 8.81 7.21 21.74; C 8.64 6.10 20.71; C 8.00 6.61 19.43; C 7.63 5.52 18.45; O 6.99 5.92 17.33", "C 10.80 -1.15 19.15; C 11.53 0.01 18.49; C 11.12 0.19 17.03; C 9.80 0.94 16.93; O 10.05 2.34 16.92", "C 7.56 1.41 21.90; C 7.15 2.03 20.57; C 6.99 0.99 19.47; C 6.51 1.57 18.15; O 7.29 2.61 17.70", "C 2.76 3.17 19.44; C 3.72 4.10 18.70; C 3.88 3.77 17.22; C 2.63 4.10 16.44; O 2.28 5.41 16.44", "C 3.89 7.33 21.07; C 3.46 7.95 19.74; C 4.59 7.90 18.72; C 4.33 8.59 17.41; O 4.13 9.97 17.53"], "atoms_of_the_face_that_they_are_bonded_to": "O 2.91 3.83 14.95; Al 8.62 3.35 16.97; O 9.03 0.59 15.81; Al 2.20 5.48 14.54; Al 7.51 5.77 15.59; O 6.40 0.55 17.17; H 5.10 -0.26 17.45; O 8.96 4.82 18.08; O 3.10 8.11 16.80"}, "notes_on_the_results": {"doubts": ["By r²SCAN+rVV10 this form wouldn't be taken up in 100 s at 100 Pa and then stay for a second, between 100 and 300 °C, so the layer may not form."]}, "run_times": ["search for a layer's packing with the learned potential PET-MAD and D3(BJ), 7 runs (124 to 202 atoms): 558 to 1,362 s each on 32 vCPUs (AMD EPYC, Intel Xeon).", "r²SCAN+rVV10 relaxation, with the learned potential PET-MAD choosing the steps, 3 runs (111 to 163 atoms): 24 to 253 s each on 16 vCPUs (AMD EPYC).", "r²SCAN+rVV10 single point, with a search for lower electronic states, 9 runs (111 to 189 atoms): 44 to 105 s each on 16 vCPUs (AMD EPYC).", "anneals by molecular dynamics, and relaxations with a learned potential, and not DFT, 6 runs (124 to 189 atoms): 41 to 142 s each on one shared H100.", "r²SCAN+rVV10 start of a relaxation, with the learned potential PET-MAD choosing the steps, 30 runs (124 to 189 atoms): 39 to 115 s each on 16 vCPUs (AMD EPYC, Intel Xeon).", "r²SCAN+rVV10 relaxation of a molecule in the DFT code, with the learned potential PET-MAD choosing the steps (13 atoms): 26 s on 8 vCPUs (AMD EPYC).", "r²SCAN+rVV10 single point of a molecule in the DFT code, with a search for lower electronic states (13 atoms): 25 s on 8 vCPUs (AMD EPYC).", "search for a layer's weakest molecule with the learned potential PET-MAD and D3(BJ) (176 atoms): 117 s on 16 vCPUs (Intel Xeon).", "rev-vdW-DF2 single point, with a search for lower electronic states, 7 runs (111 to 189 atoms): 30 to 90 s each on 16 vCPUs (AMD EPYC).", "optB88-vdW single point, with a search for lower electronic states, 7 runs (111 to 189 atoms): 28 to 57 s each on 16 vCPUs (AMD EPYC).", "HSE06-D3(BJ) single point, with a search for lower electronic states, 7 runs (111 to 189 atoms): 13 to 24 s each on one H200.", "ωB97M-V single point, with a search for lower electronic states, 7 runs (111 to 189 atoms): 22 to 28 s each on one H200.", "rev-vdW-DF2 single point of a molecule in the DFT code, with a search for lower electronic states (13 atoms): 36 s on 8 vCPUs (AMD EPYC).", "optB88-vdW single point of a molecule in the DFT code, with a search for lower electronic states (13 atoms): 39 s on 8 vCPUs (AMD EPYC).", "HSE06-D3(BJ) single point of a molecule in the DFT code, with a search for lower electronic states (13 atoms): 35 s on 8 vCPUs (Intel Xeon).", "ωB97M-V single point of a molecule in the DFT code, with a search for lower electronic states (13 atoms): 126 s on 8 vCPUs (AMD EPYC)."]}